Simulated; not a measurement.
{"formula": "NaAlGe", "space_group": "P4/nmm", "property": "band gap", "method": {"name": "HSE06, without phonons or spin–orbit coupling", "program": "dft", "known_error": "In our tests HSE06 closed several narrow gaps, of up to 0.3 eV, and an optical one of 0.75 eV. A zero can also be false where the real crystal has a lower symmetry."}, "caution": "The crystal's structure or ground state is in some doubt; see the notes after the results.", "values": {"band_gap_eV": 0.0}, "structure": {"origin_choice": 2, "cell": {"a": 4.144, "c": 7.357}, "sites": [["Na", "2c", 0.25, 0.25, 0.3614], ["Al", "2a", 0.75, 0.25, 0], ["Ge", "2c", 0.25, 0.25, 0.7863]], "relaxed_in": "r²SCAN", "starting_structure": "a measured one from the Crystallography Open Database"}, "ground_state": {"method": "r²SCAN", "program": "dft", "energy_above_hull_meV_per_atom": 0, "band_gap_eV": 0.0, "magnetic_order": "none"}, "notes_on_the_results": {"notes": ["The valence and conduction bands overlap, by at least 0.18 eV.", "The remaining notes are on the crystal's structure and ground state.", "The ground state's bands, in r²SCAN, touch or overlap only slightly, and that functional can close a real gap."]}, "run_times": {"this_property": ["HSE06 single point with band energies (6 atoms, 128 k-points, bands at 6 k-points): 45 s on 16 vCPUs (AMD EPYC)."]}}